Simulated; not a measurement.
{"formula": "Na3CoCr3O8", "space_group": "R-3m", "property": "refractive index and optical absorption", "method": {"name": "r²SCAN+U by independent particles, moved to HSE06's gap, without excitons, local fields, phonons or spin–orbit coupling", "program": "dft", "known_error": "We have no test on magnets, and in our tests on 54 other crystals with direct gaps over 1.2 eV, it missed the refractive index measured below the gap by 3% on average."}, "notes": ["The onsets share the error of HSE06's gap. In our tests on 44 magnetic insulators of 3d metals, HSE06 missed the measured gap, mostly an edge of absorption, by 0.7 eV on average, and was usually too wide.", "The remaining notes are on the crystal's structure and ground state.", "In our tests on oxides, the gap in r²SCAN with a U missed measured ones by 0.5 eV on average, and was about as often too wide as too narrow.", "r²SCAN+U can choose the wrong magnetic order, or give one to a crystal that really has none."], "caution": "Some of these results are doubtful; see the notes after them.", "structure": {"cell": {"a": 5.857, "c": 16.083}, "sites": [["Na", "9d", 0.5, 0, 0.5], ["Co", "3a", 0, 0, 0], ["Cr", "9e", 0.5, 0, 0], ["O", "6c", 0, 0, 0.2672], ["O", "18h", 0.1604, 0.8396, 0.0625]], "relaxed_in": "r²SCAN+U (U = 2.3 eV on Co and 1 eV on Cr)", "starting_structure": "a calculated one from the Alexandria database"}, "values": {"refractive_index_at_long_wavelengths": 2.17, "electronic_permittivity": 4.69, "refractive_index_at_589_nm": 2.44, "refractive_index_at_589_nm_by_polarisation": {"across c": 2.6, "along c": 2.07}, "birefringence_at_long_wavelengths": 0.358, "birefringence_at_589_nm": 0.557, "abbe_number": null, "onset_of_direct_absorption_at_1_per_μm_eV": 2.17, "onset_above_band_gap_eV": 0.04, "onset_of_direct_absorption_at_10_per_μm_eV": 2.52, "direct_absorption_at_589_nm_per_μm": 0, "efficiency_of_an_ideal_solar_cell_0.5_μm_thick_by_direct_absorption_percent": 18.3}, "ground_state": {"method": "r²SCAN+U", "program": "dft", "energy_above_hull_meV_per_atom": 52, "magnetic_order": "antiferromagnetic"}, "notes_on_the_results": {"notes": ["Every transition is moved up by 1.27 eV, which makes the least direct gap 2.12 eV, as in HSE06. That is also its band gap.", "The transition across r²SCAN+U's least direct gap is weak: its Kane energy 2|p|²/m is 0.03 eV, as a mean over polarisations (0.02 across c and 0.04 along c). No transition at that point up to 3.0 eV higher has a mean Kane energy of 1 eV.", "Some polarisation reaches 1 per μm at 2.13 eV, and at 2.62 eV all of them do, a spread of 0.49 eV. By axis, it is first reached at 2.18 eV across c and 2.15 eV along c.", "Up to 9 eV, the mean ε₂, smoothed by 0.1 eV, has 5 peaks, of which the lowest in energy and the most prominent are 3.1 at 3.0 eV, 2.8 at 4.2 eV, 3.3 at 5.5 eV and 5.5 at 8.5 eV.", "The mean index rises by 0.3348 from 656 to 486 nm, for an Abbe number of 4.3, which doesn't count, since the crystal absorbs at or near those wavelengths.", "Sunlight (AM1.5G) offers 12.0 mA/cm² above the band gap of 2.12 eV, of which a film 500 nm thick on a mirror, with no reflection at its front, absorbs 10.9. With only the radiative loss of a perfect absorber with that gap, a film's efficiency would be 18.3%. That is as uncertain as the absorption near the edge.", "The shift exceeds the gap that it corrects, so the strength of the absorption near the edge is uncertain. Where that absorption is strong, the index is uncertain too, even at long wavelengths. In a magnet one shift for all transitions is crude, and those within an ion's own shell, which colour many such crystals, are missing. Its magnetic order, with its orbitals, has less symmetry than the given structure, and so adds to any difference between polarisations. Domains, or warmth, would average that part out.", "The order of its spins splits polarisations that the given structure makes alike, so the spread of the onsets is unsure, and the birefringence may owe something to that order.", "The remaining notes are on the crystal's structure and ground state.", "In its magnetic order, a distortion shifts atoms by up to 0.01 Å, which is averaged out in the structure that is given."]}, "run_times": {"this_property": ["HSE06 single point with band energies, 2 runs (30 atoms, 24 k-points, bands at 5 k-points, spin-polarised): 3.1 to 3.4 min each on 16 vCPUs (Intel Xeon).", "PBEsol+U single point, 2 runs (30 atoms, 8 k-points, spin-polarised): 9 to 12 s each on 4 vCPUs (Intel Xeon).", "PBEsol+U search for the lowest filling of the orbitals (30 atoms, 8 k-points, spin-polarised, light settings): 3.4 min on 4 vCPUs (Intel Xeon).", "r²SCAN+U single point with independent-particle optics (30 atoms, 160 k-points, 250 bands, k·p interpolation between the k-points, spin-polarised): 5.8 min on 16 vCPUs (Intel Xeon).", "r²SCAN+U single point with independent-particle optics (30 atoms, 160 k-points, 1 k-point for the optics, 77 empty bands, spin-polarised): 5.9 min on 16 vCPUs (Intel Xeon).", "Together these used 5.1 vCPU-hours."]}}